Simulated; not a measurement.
{"material": "amorphous Al₆₀Zr₂₆Mg₁₄ oxide", "nominal_atomic_percent": {"Al": 23.44, "Mg": 5.47, "O": 60.94, "Zr": 10.16}, "how_its_cells_were_made": "The learned potential PET-MAD-S 1.6 cooled 6 melts of about 101 atoms (starting temperature 3500 to 4000 K) at 76 to 89 K/ps, with its pressure corrected to DFT's, to 45% of their starting temperature, and then to 300 K in a few ps. VASP, in r²SCAN+rVV10 without spin, then relaxed each glass's atoms and volume at 0 K. Springs kept the hot anions from pairing. So fast a quench leaves more disorder than a real glass has, and the composition may really crystallise or unmix.", "cell": "Number 2 of 6. One cell's values scatter about the glass's.", "atoms_in_the_cell": {"Al": 24, "Mg": 5, "O": 63, "Zr": 11}, "structure": {"method": "A learned potential's quench, last relaxed in r²SCAN+rVV10 by our DFT code.", "cubic_cell_side_angstrom": 10.441, "positions_angstrom": {"Al": [[2.65, 4.35, 6.94], [3.87, 6.45, 5.09], [1.88, 9.24, 9.29], [5.83, 7.87, 3.71], [1.75, 9.0, 4.97], [3.43, 0.92, 0.06], [10.05, 3.85, 9.75], [2.27, 4.9, 9.61], [6.45, 1.31, 0.94], [0.17, 2.75, 3.65], [3.55, 7.07, 8.4], [8.37, 9.18, 0.44], [8.05, 6.5, 6.62], [8.34, 6.76, 2.25], [4.93, 0.37, 4.56], [3.98, 3.37, 0.97], [8.25, 4.36, 4.4], [4.65, 1.77, 7.61], [10.11, 4.76, 7.12], [7.42, 2.06, 3.99], [4.19, 9.16, 6.71], [5.49, 4.74, 8.18], [2.9, 1.53, 3.09], [1.99, 1.34, 6.04]], "Mg": [[1.6, 2.21, 8.72], [0.6, 7.01, 0.49], [1.84, 4.77, 2.0], [7.57, 2.51, 8.38], [0.68, 7.27, 7.38]], "O": [[6.74, 10.08, 0.62], [3.4, 8.91, 8.41], [4.06, 4.72, 5.9], [2.23, 0.77, 1.59], [6.76, 0.54, 4.48], [7.37, 8.3, 9.53], [2.58, 10.1, 6.04], [0.51, 4.48, 3.5], [6.64, 3.58, 4.56], [0.6, 9.05, 8.06], [0.49, 7.88, 5.5], [9.16, 3.68, 8.12], [9.39, 10.2, 9.82], [5.28, 9.01, 4.99], [4.94, 0.53, 6.39], [9.39, 6.38, 7.9], [7.85, 7.98, 5.79], [0.81, 4.88, 0.23], [8.91, 5.22, 5.74], [6.92, 6.33, 1.15], [5.3, 4.33, 1.94], [3.7, 5.15, 8.32], [9.09, 7.41, 0.67], [3.0, 3.21, 2.45], [3.74, 7.33, 6.64], [7.18, 2.19, 2.29], [3.63, 10.32, 3.43], [1.72, 6.88, 2.12], [1.22, 5.33, 6.2], [3.02, 5.37, 3.82], [1.28, 8.89, 0.5], [7.77, 0.67, 7.67], [7.46, 8.11, 3.1], [3.35, 5.11, 0.61], [1.58, 1.88, 4.4], [7.21, 2.44, 10.27], [10.3, 2.07, 2.13], [9.2, 10.11, 5.74], [5.47, 6.27, 4.32], [0.95, 9.5, 3.49], [5.78, 8.94, 7.58], [0.61, 1.5, 7.09], [5.78, 3.09, 7.71], [9.21, 9.85, 1.98], [1.94, 0.51, 9.51], [6.74, 5.91, 7.65], [4.74, 1.74, 1.1], [6.07, 4.9, 9.88], [4.7, 0.79, 9.08], [3.02, 2.46, 7.05], [1.26, 4.14, 8.26], [9.02, 2.72, 4.45], [9.75, 7.1, 3.33], [4.78, 7.23, 9.71], [2.81, 7.77, 4.33], [4.66, 7.85, 2.29], [8.2, 5.02, 2.8], [1.9, 6.77, 9.06], [3.86, 9.59, 0.49], [10.43, 2.17, 9.89], [8.72, 4.77, 0.03], [4.34, 2.05, 4.25], [3.03, 2.88, 9.98]], "Zr": [[0.24, 0.65, 0.86], [4.6, 4.03, 3.99], [9.36, 9.01, 3.91], [5.43, 9.29, 9.57], [7.71, 6.36, 9.56], [1.07, 6.34, 4.09], [7.25, 4.01, 1.15], [4.92, 6.3, 1.06], [9.78, 0.15, 7.8], [7.08, 9.82, 6.24], [2.7, 8.91, 2.12]]}}, "density": {"method": "The volume that VASP's r²SCAN+rVV10 gave after the learned potential's quench.", "known_error": "It was 4% from the measured density (root mean square) in 45 oxide glasses and dense films.", "g_per_cm3": 4.06}, "thermal_conductivity": {"method": "Calculated by the harmonic theory of Allen and Feldman, in r²SCAN+rVV10 without spin, by our plane-wave PAW DFT code. That relaxed the cell's atoms again at its volume, to 0.003 eV/Å, and found its force constants by perturbation theory, at 500 eV and Γ. They were interpolated to 4×4×4 wavevectors, with the long-ranged forces of the Born charges. A mode's diffusivity sums its couplings to the others by the heat flux, and we gave that sum's delta function a Gaussian's standard deviation of 1.4 meV, which is four spacings of the lower half of the modes. The modes have Bose–Einstein statistics, and the structure is frozen at every temperature. Anharmonicity, the long free paths of sound waves, any electrons' heat and a film's interfaces are left out.", "known_error": "It usually reads low, and it failed its check on films. For about 55 bulk oxide glasses at room temperature, it gave a median 0.8 of the measured value, and 0.65 to 1.1 for eight in ten. About a quarter of those were measured as diffusivities, which we multiplied by our own heat capacities. For 19 oxide and nitride films the median was 0.8 too, but that range was 0.5 to 1.6, and it predicted the changes between one laboratory's films no better than assuming none. In–Zn and In–Ga–Zn oxides read 0.45 to 0.75, and no oxide of Hf or Zr could be checked. Other temperatures are nearly unchecked, and the cold values can be much lower still, as Si₃N₄'s was at 100 K.", "cautions": ["Some of these results are doubtful; see the notes after them."], "at_300_k_w_per_m_k": 1.24, "along_x_y_and_z_at_300_k_w_per_m_k": [1.2, 1.31, 1.2], "by_temperature_w_per_m_k": {"100 K": 0.494, "150 K": 0.767, "200 K": 0.976, "250 K": 1.13, "300 K": 1.24, "400 K": 1.38, "500 K": 1.46, "600 K": 1.51}, "notes_on_the_results": {"cautions": ["In this cell, halving or doubling the Gaussian changes the value at 100 K by 10%."]}}, "dielectric_response": {"method": "Perturbation theory in r²SCAN+rVV10 by our DFT code, on a shifted 2×2×2 mesh, with the ions' part from the harmonic modes at Γ. One soft mode can dominate that part in a cell.", "known_error": "These weren't themselves checked against measurements. In 356 oxide cells both constants were a median 2% above those of a method in VASP, whose static constant erred by about 25% against measured oxides. That one was 1.6 to 1.8 times too high for five of nine films with much La or Zr, and only 0.4 to 0.6 of the four highest measured constants, those of Nb₂O₅, SrTa₂O₆, LaLuO₃ and a bismuth borate.", "electronic_dielectric_constant": 3.48, "static_dielectric_constant": 14.1, "mean_born_charges_e": {"Al": 2.88, "Mg": 2.08, "O": -2.08, "Zr": 4.7}}, "run_times": ["r²SCAN+rVV10 relaxation, perturbation theory with a field and Allen–Feldman sums in our DFT code (103 atoms): 408 s on 16 vCPUs (AMD EPYC)."]}